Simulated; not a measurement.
{"formula": "Ba2RhAuAs2", "space_group": "P-6m2", "property": "band gap", "method": {"name": "HSE06, without phonons or spin–orbit coupling", "program": "dft", "known_error": "In our tests HSE06 closed several narrow gaps, of up to 0.3 eV, and an optical one of 0.75 eV. A zero can also be false where the real crystal has a lower symmetry."}, "notes": ["The run keeps the crystal's symmetry, so it could miss a gap that needs orbitals or charges to order.", "An atomic sphere holds only a third to three quarters of a 4d or 5d ion's spin.", "The remaining notes are on the crystal's structure and ground state.", "The magnetic orders were compared without spin–orbit coupling, which is strong on Rh, and can change which is lowest."], "caution": "The crystal's structure or ground state is in some doubt; see the notes after the results.", "values": {"band_gap_eV": 0.0, "sizes_of_the_largest_moments_within_atomic_spheres_μB": {"Rh": 0.34, "As": 0.1}}, "structure": {"cell": {"a": 4.367, "c": 9.465}, "sites": [["Ba", "2g", 0, 0, 0.2419], ["Rh", "1c", "1/3", "2/3", 0], ["Au", "1f", "2/3", "1/3", 0.5], ["As", "1d", "1/3", "2/3", 0.5], ["As", "1e", "2/3", "1/3", 0]], "relaxed_in": "r²SCAN+rVV10", "starting_structure": "a calculated one from the Open Quantum Materials Database"}, "ground_state": {"method": "r²SCAN+rVV10", "program": "dft", "energy_above_hull_meV_per_atom": 93, "band_gap_eV": 0.0, "band_gap_with_spin_orbit_eV": 0.0, "magnetic_order": "antiferromagnetic", "kind_of_order_is_decided_in_this_method": false}, "notes_on_the_results": {"notes": ["The remaining notes are on the crystal's structure and ground state.", "The magnetic order is undecided, since the lowest states are too close to rank with confidence. DFT often gives a metal weak moments that the real one lacks, so this one's may not be real."]}, "run_times": {"this_property": ["HSE06 single point with band energies (12 atoms, 72 k-points, bands at 4 k-points, spin-polarised): 4.0 min on 16 vCPUs (Intel Xeon).", "HSE06 single point (12 atoms, 72 k-points, spin-polarised): 67 s on 16 vCPUs (AMD EPYC).", "Together these used 82 vCPU-minutes."]}}